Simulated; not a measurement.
{"formula": "LuCuS2", "space_group": "P3m1", "property": "infrared spectrum", "method": {"name": "r²SCAN, from the harmonic vibrations at Γ and the Born charges", "program": "dft", "known_error": "In our tests of r²SCAN on 200 measured infrared and Raman lines of 41 crystals, half of the frequencies were within 1.6% and nine in ten within 7%, soft ones worst, but no intensity was compared with a measurement."}, "notes": ["By symmetry, the optical modes are 3A1 + 3E, seen in both Raman and infrared spectra.", "Only a few kinds of bond are examined in naming a mode's motion, so it may also stretch others.", "The lines are at their harmonic, transverse frequencies. Stability away from Γ wasn't calculated. Intensities are areas, averaged over directions and for a mole of the formula as it's written. A relative one has the largest as 100. Brackets give the direction of the field that is absorbed. Only the main shares of the kinetic energy are given.", "The remaining notes are on the crystal's structure and ground state.", "r²SCAN puts Cu's and Ag's filled d levels too high, so such a compound's gap is typically 0.6 to 1.1 eV too narrow, and can close."], "structure": {"cell": {"a": 3.839, "c": 6.069}, "sites": [["Lu", "1a", 0, 0, 0], ["Cu", "1b", "1/3", "2/3", 0.3935], ["S", "1b", "1/3", "2/3", 0.7696], ["S", "1c", "2/3", "1/3", 0.267]], "relaxed_in": "r²SCAN", "starting_structure": "a calculated one from the Materials Project"}, "values": {"infrared_active_lines": 6, "strongest_line_cm-1": 205, "its_intensity_km_per_mol": 921, "total_intensity_km_per_mol": 1208, "highest_polar_longitudinal_frequency_cm-1": 360, "lines": [{"frequency_cm-1": 81, "symmetry": "E (⊥ c)", "relative_intensity": 2, "raman_active": true, "kinetic_energy": "Cu 69%, Lu 26%"}, {"frequency_cm-1": 154, "symmetry": "A1 (∥ c)", "relative_intensity": 0, "raman_active": true, "kinetic_energy": "Cu 75%, Lu 23%"}, {"frequency_cm-1": 205, "symmetry": "E (⊥ c)", "relative_intensity": 100, "raman_active": true, "kinetic_energy": "S 79%, Lu 15%", "motion": "stretches Cu–S"}, {"frequency_cm-1": 238, "symmetry": "A1 (∥ c)", "relative_intensity": 20, "raman_active": true, "kinetic_energy": "S 82%, Lu 17%"}, {"frequency_cm-1": 246, "symmetry": "E (⊥ c)", "relative_intensity": 0, "raman_active": true, "kinetic_energy": "S 95%", "motion": "stretches Cu–S"}, {"frequency_cm-1": 347, "symmetry": "A1 (∥ c)", "relative_intensity": 9, "raman_active": true, "kinetic_energy": "S 95%", "motion": "stretches Cu–S"}]}, "ground_state": {"method": "r²SCAN", "program": "dft", "energy_above_hull_meV_per_atom": 0, "magnetic_order": "none"}, "notes_on_the_results": {"notes": ["The Born charges, as means over directions and each element's atoms, are 3.80 for Lu, 0.70 for Cu and −2.25 for S. A line's dipole needn't follow from the mean Born charges, since their principal values run from −2.51 to −1.63 for S."]}, "run_times": {"this_property": ["r²SCAN DFPT Γ-point phonons, permittivity and Born charges with their ground state (4 atoms, 240 k-points, further k-points of its own for the field's response): 53 s on 4 vCPUs (AMD EPYC)."]}}